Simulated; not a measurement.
{"formula": "Li6NiCo(CO3)2(PO4)2", "space_group": "Pm", "property": "relaxed structure and formation energy", "method": {"name": "r²SCAN+U (U = 2.4 eV on Ni and 2.3 eV on Co)", "program": "dft", "known_error": "On oxides and halides with a U in our tests, it missed measured formation enthalpies by 0.03 eV per atom and volumes by 1% on average. Its competing phases and elements may have used any of our builds. Put on one zero, their energies agreed within 0.13 meV per atom in nine of ten, but about one magnetic run in fifty ended in another state."}, "notes": ["A learned potential took the relaxation's first steps, and DFT finished it. No distortion of lower symmetry was looked for, except any that an order of spins or orbitals brings, so the crystal may be unstable against one.", "The hull is built from a list of measured and predicted phases of these elements, in the same method. Most of those were relaxed by a learned potential and then loosely by DFT, which in a few left the potential's cell as it was.", "The energies of the metals with a U, and of O₂, F₂ and Cl₂, each have a shift that is fitted to measured formation enthalpies.", "A label such as Li1 counts that element's sites, in the structure's order.", "Its gap is called direct or indirect in the zone of the magnetic cell, which is twice as large as the crystal's primitive cell and folds its bands.", "In our tests on oxides, the gap in r²SCAN with a U missed measured ones by 0.5 eV on average, and was about as often too wide as too narrow.", "r²SCAN+U can choose the wrong magnetic order, or give one to a crystal that really has none."], "caution": "Some of these results are doubtful; see the notes after them.", "structure": {"cell": {"a": 4.912, "b": 6.348, "c": 8.355, "beta": 96}, "sites": [["Li", "1a", 0, 0, 0], ["Li", "1b", 0.4093, 0.5, 0.2077], ["Li", "2c", 0.4712, 0.2362, 0.8306], ["Li", "2c", 0.9408, 0.2658, 0.3776], ["Ni", "1a", 0.4152, 0, 0.4348], ["Co", "1b", 0.9912, 0.5, 0.7719], ["C", "1a", 0.5272, 0, 0.1457], ["C", "1b", 0.8804, 0.5, 0.0645], ["P", "1a", 0.9387, 0, 0.6914], ["P", "1b", 0.4759, 0.5, 0.5138], ["O", "1a", 0.0459, 0, 0.5268], ["O", "1a", 0.2761, 0, 0.1746], ["O", "1a", 0.5972, 0, 0.0019], ["O", "1a", 0.6215, 0, 0.667], ["O", "1a", 0.7108, 0, 0.2689], ["O", "1b", 0.1309, 0.5, 0.0356], ["O", "1b", 0.372, 0.5, 0.6793], ["O", "1b", 0.6955, 0.5, 0.9418], ["O", "1b", 0.7932, 0.5, 0.536], ["O", "1b", 0.8108, 0.5, 0.2082], ["O", "2c", 0.0431, 0.1875, 0.7988], ["O", "2c", 0.3692, 0.3117, 0.4081]], "relaxed_in": "r²SCAN+U (U = 2.4 eV on Ni and 2.3 eV on Co)", "before_relaxation": {"source": "a calculated one from the Materials Project", "space_group": "Pm", "cell": {"a": 4.993, "b": 6.435, "c": 8.425, "beta": 95.78}, "sites": [["Li", "1a", 0, 0, 0], ["Li", "1b", 0.4229, 0.5, 0.2085], ["Li", "2c", 0.4775, 0.235, 0.8309], ["Li", "2c", 0.9476, 0.2673, 0.3789], ["Ni", "1a", 0.4191, 0, 0.4364], ["Co", "1b", 0.9999, 0.5, 0.7714], ["C", "1a", 0.5265, 0, 0.1462], ["C", "1b", 0.8955, 0.5, 0.0648], ["P", "1a", 0.9433, 0, 0.6906], ["P", "1b", 0.4824, 0.5, 0.516], ["O", "1a", 0.0497, 0, 0.5255], ["O", "1a", 0.2768, 0, 0.1755], ["O", "1a", 0.5966, 0, 0.0021], ["O", "1a", 0.6288, 0, 0.6671], ["O", "1a", 0.709, 0, 0.2691], ["O", "1b", 0.1445, 0.5, 0.035], ["O", "1b", 0.379, 0.5, 0.6821], ["O", "1b", 0.7116, 0.5, 0.9422], ["O", "1b", 0.7973, 0.5, 0.5375], ["O", "1b", 0.826, 0.5, 0.2088], ["O", "2c", 0.0468, 0.1872, 0.7974], ["O", "2c", 0.3768, 0.3123, 0.4108]]}}, "values": {"formation_energy_eV_per_atom": -2.169, "energy_above_hull_meV_per_atom": 52, "band_gap_eV": 3.81, "gap_is_direct": false, "least_direct_gap_eV": 3.84, "density_g_per_cm3": 3.01, "volume_Å3_per_atom": 9.96, "magnetic_order": "antiferromagnetic", "kind_of_order_is_decided_in_this_method": true, "net_moment_μB_per_formula_unit": 0.0, "dimensions_of_bonding": 3, "is_polar": true, "nearest_neighbours_Å": {"C–O": 1.28, "P–O": 1.52, "Li–O": 1.88, "Ni–O": 2.0, "Co–O": 2.01}, "neighbours": {"Li1 and Li2": "4 O at 1.88 to 2.09 Å [LiO₄, with angles of 70 to 131°; 1 more O at 2.75 to 2.78 Å]", "Li3 and Li4": "5 O at 2.11 to 2.21 Å", "Ni": "6 O at 2.00 to 2.21 Å [NiO₆ octahedron, uneven bonds, angles 61 to 108°]", "Co": "6 O at 2.01 to 2.24 Å [CoO₆ octahedron, uneven bonds, angles 60 to 110°]", "C1 and C2": "3 O at 1.28 to 1.30 Å", "P1 and P2": "4 O at 1.52 to 1.55 Å", "O1, O4 and O12": "1 P at 1.52 to 1.55 Å, 1 Ni at 2.00 to 2.09 Å and 2 Li at 2.08 to 2.21 Å", "O2": "1 C at 1.28 Å, 1 Li at 1.88 Å and 1 Ni at 2.21 Å", "O3 and O10": "1 C at 1.28 Å and 3 Li at 1.97 to 2.12 Å", "O5": "1 C at 1.30 Å, 1 Ni at 2.11 Å and 2 Li at 2.18 Å", "O6": "1 C at 1.28 Å, 1 Li at 1.88 Å and 1 Co at 2.24 Å", "O7, O9 and O11": "1 P at 1.52 to 1.55 Å, 1 Co at 2.01 to 2.10 Å and 2 Li at 2.09 to 2.17 Å", "O8": "1 C at 1.30 Å, 1 Co at 2.13 Å and 2 Li at 2.16 Å"}, "shortest_distances_of_other_pairs_Å": {"Li–Ni": 2.88, "Li–Co": 2.89, "Li–Li": 2.97}, "lowest_mixture_of_other_formulas": [{"formula": "Li3PO4", "space_group": "Pmn2_1", "share_of_atoms": 0.615, "formation_energy_eV_per_atom": -2.662, "structure_is_from": "the Materials Project"}, {"formula": "CoCO3", "space_group": "R-3c", "share_of_atoms": 0.192, "formation_energy_eV_per_atom": -1.523, "structure_is_from": "the Materials Project"}, {"formula": "NiCO3", "space_group": "R-3c", "share_of_atoms": 0.192, "formation_energy_eV_per_atom": -1.506, "structure_is_from": "the Materials Project"}], "energy_above_that_mixture_meV_per_atom": 52}, "notes_on_the_results": {"notes": ["Through its 4 to 5 O, each Li shares edges with 0 to 2 Li, 0 to 1 Ni, 0 to 1 Co and 0 to 1 P, and corners with 2 to 4 Li (Li–O–Li 99 to 104°), 1 to 2 Ni, 1 to 2 Co, 2 C and 0 to 3 P. Through its 6 O, Ni shares edges with 2 Li and 1 C, and corners with 7 Li and 4 P. Through its 6 O, Co shares edges with 2 Li and 1 C, and corners with 7 Li and 4 P. Through its 3 O, C1 shares an edge with 1 Ni, and corners with 6 Li. Through its 3 O, C2 shares an edge with 1 Co, and corners with 6 Li. Through its 4 O, each P shares an edge with 1 Li, and corners with 6 Li, 2 Ni and 2 Co.", "The formation energy is relative to bcc Li, Ni's fitted energy, Co's fitted energy, graphite, black P (measured enthalpies usually start from red P or else from white P, which lies higher) and O₂'s fitted energy.", "No other structure of this formula was found to lie lower.", "Occupations of the d shells' natural orbitals, out of 1 for each spin, with U = 2.3 eV on Co and 2.4 eV on Ni: Ni, majority 1.00 × 5 and minority 1.00 × 3, 0.14, 0.12; Co, majority 1.00 × 4, 0.99 and minority 1.00, 0.99, 0.12, 0.10, 0.03.", "The electrons with a U may settle in several states, and this is the lowest that a search found in this cell."]}, "run_times": {"relaxation_and_ground_state": ["The learned potential PET-OMat, first guess at the structure, which DFT may not use (26 atoms): 17 s on 4 vCPUs (AMD EPYC).", "r²SCAN+U single point, 5 runs (26 atoms, 36 k-points): from 34 s (light settings) to 91 s (spin-polarised) on 4 vCPUs (Intel Xeon), summing to 4.7 min.", "r²SCAN+U single point, 17 runs (spin-polarised): from 8 s (26 atoms, 40 k-points, light settings) to 4.9 min (52 atoms, 90 k-points) on 16 vCPUs, summing to 13 min.", "r²SCAN+U search for the lowest filling of the orbitals (26 atoms, 12 k-points, spin-polarised, light settings): 7.4 min on 4 vCPUs (Intel Xeon).", "r²SCAN+U search for the lowest filling of the orbitals (52 atoms, 9 k-points, spin-polarised, light settings): 43 s on 16 vCPUs (Intel Xeon).", "r²SCAN+U relaxation (26 atoms, 36 k-points, spin-polarised, 6 steps): 38 s on 16 vCPUs (Intel Xeon).", "r²SCAN+U single point with band energies, 2 runs (52 atoms, 90 k-points, spin-polarised): 5.1 min (bands at 59 k-points) and 6.8 min (bands at 77 k-points) on 16 vCPUs (Intel Xeon).", "Together these used 7.7 vCPU-hours."]}}